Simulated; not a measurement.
{"formula": "CuScSe2", "space_group": "Pnma", "property": "orbital make-up of the electronic states", "method": {"name": "r²SCAN, with Löwdin's projections of the states", "program": "our DFT code", "known_error": "In our tests on 61 crystals, our DFT code and VASP agreed within 0.05 eV on a centre and 1 point on a share nine times in ten, but another choice of orbitals often changes a share by 10 to 60% of itself, and typically moves a centre by 0.1 eV, or by 0.3 for an early metal's d and 0.7 for a metal's p."}, "notes": ["Our DFT code projects the states on free atoms' orbitals, made orthogonal by Löwdin's method, and our own script averages over energy, so counts and shares are approximate.", "A shell's centre is the mean energy of the middle 80% of its filled states, over all its element's atoms, and its marks are the means around their 10% and 90% points. Its count includes its share of the bonds, so a formally empty shell has one too.", "Energies are from the valence-band top, and states are counted down to −12 eV, or −17 for Sc 3d and Se 4p. A shell may have gaps between its marks, so its centre is a mean and needn't be a level. Weight in a distant band can pull a mark far out, and the centre too.", "The shares of the highest filled and the lowest empty state are means over any states that are degenerate with them. Those within 0.3 eV can differ, since a flatter band nearby can outweigh that state.", "The rest of the states lies in shells that aren't named, such as most elements' outer s, or in no orbital, as between the atoms. Most metals' empty p shells aren't projected on, so their neighbours' counts and shares take in part of that weight.", "The d shell of Sc is wide enough to take in part of the neighbours' states, so its weight in the filled states can be too high.", "These states are calculated without spin–orbit coupling, which would split Se 4p.", "The remaining notes are on the crystal's structure and ground state.", "r²SCAN puts Cu's and Ag's filled d levels too high, so such a compound's gap is typically 0.6 to 1.1 eV too narrow, and can close."], "values": {"filled_shells": {"Cu 3d": {"electrons_per_atom": 9.8, "centre_eV": -2.2, "lower_mark_eV": -3.8, "upper_mark_eV": -1.0}, "Sc 3d": {"electrons_per_atom": 1.7, "centre_eV": null, "lower_mark_eV": null, "upper_mark_eV": -1.0}, "Se 4p": {"electrons_per_atom": 4.8, "centre_eV": -3.32, "lower_mark_eV": -5.3, "upper_mark_eV": -1.0}}, "shares_within_0.3_eV_of_the_valence_band_top_percent": {"Se 4p": 62, "Cu 3d": 30, "Sc 3d": 6, "the rest": 2}, "shares_within_0.3_eV_of_the_conduction_band_bottom_percent": {"Sc 3d": 80, "Se 4p": 7, "Cu 3d": 4, "the rest": 9}, "shares_of_the_highest_filled_state_percent": {"Se 4p": 67, "Cu 3d": 31, "Sc 3d": 1, "the rest": 1}, "shares_of_the_lowest_empty_state_percent": {"Sc 3d": 81, "Se 4p": 5, "Cu 3d": 3, "the rest": 11}}, "structure": {"cell": {"a": 13.348, "b": 3.917, "c": 6.36}, "sites": [["Cu", "4c", 0.0486, 0.25, 0.1192], ["Sc", "4c", 0.369, 0.25, 0.9808], ["Se", "4c", 0.045, 0.25, 0.7357], ["Se", "4c", 0.2131, 0.25, 0.2639]], "relaxed_in": "r²SCAN", "starting_structure": "a calculated one from the Alexandria database"}, "ground_state": {"method": "r²SCAN", "program": "our DFT code", "energy_above_hull_meV_per_atom": 10, "magnetic_order": "none"}, "notes_on_the_results": {"notes": ["Part of Sc 3d lies far down, among the s bands, which pull its lower mark down to −8.9 eV, and can pull its centre too, which comes out at −2.97 eV, so neither is given as a value.", "The remaining notes are on the crystal's structure and ground state.", "The crystal lies 10 meV per atom above another structure of this formula, one from the Materials Project in space group C2/m."]}, "run_times": {"this_property": ["Our DFT code, r²SCAN single point with density of states (16 atoms, 84 k-points, 630-point k-mesh for the density of states): 35 s on 16 vCPUs (AMD EPYC)."]}}